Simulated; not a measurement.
{"formula": "CaRu2Al10", "space_group": "Cmcm", "property": "optical response and colour of a metal", "method": {"name": "r²SCAN", "program": "dft", "known_error": "In our tests on 21 metals, its reflectance near 633 nm missed the measured one by 4 percentage points in the median, but by 19 to 28 in copper, TiN and AuAl₂, and in an earlier test by 38 in VN."}, "notes": ["The spectrum is that of independent particles, without local fields or spin–orbit coupling. The free electrons' damping isn't calculated, but taken as 0.1 eV. The transitions between bands are smeared by 0.1 eV, and their lifetimes, which would smooth peaks and dips, are left out.", "A reflectance is a flat surface's at normal incidence, and the colour is that of its mirror reflection in daylight. They and ε are means over polarisations. The film is free-standing and has that mean ε, and the sunlight is AM1.5G. The sphere is far smaller than the wavelength, and a value for a range is a mean over photon energy.", "The lowest plasmon is taken as the first energy at which ε₁ rises through zero with an ε₂ under 2, or under 5 if that zero is sharp. The strongest peak of energy loss can lie far higher. Over 8 eV ε₁ often grazes zero, so the plasmon can be many eV wide, and another zero could have counted. Its energy hasn't been tested against measurement."], "values": {"unscreened_plasma_energy_of_free_electrons_eV": 2.48, "least_unscreened_plasma_energy_over_polarisations_eV": 2.21, "polarisation_of_plasmon_and_onset": "along c", "lowest_plasmon_eV": 16.97, "interband_onset_eV": null, "reflectance_percent": {"450 nm": 59, "550 nm": 59, "633 nm": 55, "650 nm": 55}, "permittivity_at_633_nm": {"ε1": 13, "ε2": 30}, "interband_ε2": {"0.5 eV": 55, "0.75 eV": 37, "1 eV": 27, "1.25 eV": 26, "1.5 eV": 24, "2 eV": 30, "3 eV": 20, "5 eV": 10}, "colour_CIELAB": {"L*": 81, "a*": -2, "b*": -1, "C*": 2}, "sunlight_absorbed_by_an_opaque_piece_percent": 44, "daylight_through_a_10_nm_film_percent": 13, "width_of_hyperbolic_range_eV": 0.0, "absorption_of_a_small_sphere_in_water_um2_per_um3": {"400 to 700 nm": 9.6, "700 to 1350 nm": 4.1}, "mean_interband_ε2_from_800_to_2500_nm": 31}, "structure": {"cell": {"a": 9.063, "b": 10.247, "c": 9.089}, "sites": [["Ca", "4c", 0, 0.1244, 0.25], ["Ru", "8d", 0.25, 0.25, 0], ["Al", "8e", 0.2267, 0, 0], ["Al", "8f", 0, 0.1578, 0.5997], ["Al", "8f", 0, 0.3763, 0.0463], ["Al", "8g", 0.151, 0.6291, 0.25], ["Al", "8g", 0.2255, 0.3634, 0.25]], "relaxed_in": "r²SCAN", "starting_structure": "a calculated one from the Alexandria database"}, "ground_state": {"method": "r²SCAN", "program": "dft", "energy_above_hull_meV_per_atom": 0, "magnetic_order": "none"}, "notes_on_the_results": {"notes": ["The free electrons' plasma energy is 2.48 eV (2.2 along a, 2.5 along b and 2.7 along c). The plasmon is given for light polarised along c, where the crystal conducts best. That polarisation's ε₁ first rises through zero at 0.57 eV, but with an ε₂ of 43 that is too damped to count as a plasmon. The lowest zero that is sharp, or has little loss, is the plasmon at 16.97 eV.", "Up to 8 eV, the mean ε₂ of the transitions between bands has a local peak of 32 at 2.2 eV. For light polarised along c, the ε₂ of the transitions between bands is already over 1 at 0.3 eV, the lowest energy that is looked at, so no onset is given. A clear window, in which it stays under 1 just above the plasmon, is looked for only where the plasmon lies under 5 eV.", "At 633 nm, depending on the polarisation, it reflects 58% along a, 50% along b and 58% along c, a contrast of 9 points by the unrounded values.", "The absorption of a small sphere of it in water has no strong, clear peak between 0.5 and 5 eV, but rises to 53 μm² per μm³ by 5 eV. The sphere's plasmon needs ε₁ near −3.5 and a small ε₂.", "From 2.30 eV to 3.23 eV, ε₁ is negative for one polarisation and positive for another, and that is the widest of several such stretches. But to count as hyperbolic it has to be larger in size than ε₂ in both, and no such range is 0.05 eV wide. Within that stretch it comes nearest at 2.57 eV, where ε is −3.5 + 27i along a, 3.1 + 25i along b and −3.5 + 30i along c."]}, "run_times": {"this_property": ["r²SCAN single point with independent-particle optics (26 atoms, 150 k-points, 156 empty bands, k·p interpolation between the k-points): 22 min on 16 vCPUs (AMD EPYC)."]}}